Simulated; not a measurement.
{"series": "Ir on Ge's site in Ge, at each charge, as a scatterer of heat", "what_changes": "the charge", "about": "These values are gathered from the members' own records, and the series may have further members that aren't given here. A pair of members is compared in the methods that have both. The methods disagree on it if two put it in opposite orders, each by more than any stated margin, and it's otherwise too close to tell if one is within that margin. Signs are counted likewise. A percentage is null where the mean size is within the margin. Agreement between methods doesn't show that they're right.", "quantities": [{"quantity": "the thermal resistivity that 1e20 defects per cm³ add at 300 K, in m K/kW", "methods_and_checks": ["Each value is from VASP's force constants in that method, our T-matrix for one defect, and phono3py's Boltzmann equation, with our own sum over the three lowest branches. HSE06 and PBEsol take part of their force constants from r²SCAN, so the three aren't independent. Scattering by free carriers is left out, and for dopants that give them the measured added resistivity is typically four times r²SCAN's. For other impurities r²SCAN's is typically off by a factor of 1.6, either way. Both missed our pass mark of 1.5. Defects nearly always lower the conductivity, so the tally of signs says little here."], "members": [{"member": "a charge of 0", "r²SCAN": 18.7, "PBEsol": 20.1}, {"member": "a charge of −1", "note": "It's rough in r²SCAN, for a reason that its own record gives.", "r²SCAN": 35.9}]}, {"quantity": "the fall in the conductivity, as a mean over directions, at 300 K with 1e20 defects per cm³, in per cent", "methods_and_checks": ["Each value is from VASP's force constants in that method, our T-matrix for one defect, and phono3py's Boltzmann equation, with our own sum over the three lowest branches. HSE06 and PBEsol take part of their force constants from r²SCAN, so the three aren't independent. Scattering by free carriers is left out, and for dopants that give them the measured added resistivity is typically four times r²SCAN's. For other impurities r²SCAN's is typically off by a factor of 1.6, either way. Both missed our pass mark of 1.5. Defects nearly always lower the conductivity, so the tally of signs says little here."], "members": [{"member": "a charge of 0", "r²SCAN": 52.1, "PBEsol": 49.4}, {"member": "a charge of −1", "note": "It's rough in r²SCAN, for a reason that its own record gives.", "r²SCAN": 67.5}]}, {"quantity": "the guest's mean stiffness against being moved alone, as a change in per cent from that of the atom that it replaces", "methods_and_checks": ["Each value is from VASP's force constants in that method, our T-matrix for one defect, and phono3py's Boltzmann equation, with our own sum over the three lowest branches. HSE06 and PBEsol take part of their force constants from r²SCAN, so the three aren't independent. Scattering by free carriers is left out, and for dopants that give them the measured added resistivity is typically four times r²SCAN's. For other impurities r²SCAN's is typically off by a factor of 1.6, either way. Both missed our pass mark of 1.5."], "members": [{"member": "a charge of 0", "r²SCAN": 48.0, "PBEsol": 57.0}, {"member": "a charge of −1", "note": "It's rough in r²SCAN, for a reason that its own record gives.", "r²SCAN": 56.0}]}]}